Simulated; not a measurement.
{"formula": "Pu2Br3F2", "space_group": "C2/m", "property": "relaxed structure and formation energy", "method": {"name": "r²SCAN+rVV10", "program": "dft", "known_error": "On compounds of Pa to Cm in our tests, with or without rVV10, it missed over 50 measured formation enthalpies by 0.07 to 0.08 eV per atom and 147 volumes by 2.2% on average."}, "notes": ["A learned potential took the relaxation's first steps, and DFT finished it. No distortion of lower symmetry was looked for, except any that an order of spins or orbitals brings, so the crystal may be unstable against one.", "The values with spin–orbit coupling rest on a further run, with no atom moved and the spins started along c. All the others leave it out. With Pa to Cm we haven't tested the coupling's effect on the formation energy against measurement, and it can differ much between functionals and between programs.", "The hull is built from a list of measured and predicted phases of these elements, in the same method. Most of those were relaxed by a learned potential and then loosely by DFT, which in a few left the potential's cell as it was.", "In our tests the cohesive energies of Th to Cm missed by up to 1 eV per atom.", "The density takes Pu's mass number as 244.", "A label such as Br1 counts that element's sites, in the structure's order.", "The formation energy is relative to distorted δ-Pu (not its usual form, antiferromagnetic in r²SCAN+rVV10, unlike the real metal), solid Br₂ and F₂ molecules.", "Our list of phases has no other structure of this formula, so none was compared.", "A partly filled 5f shell has several states in r²SCAN, and a calculation can end in one that is up to 0.1 eV per atom above the lowest, with another gap and another ranking of the magnetic orders.", "The moments on plutonium are the spins alone, without the orbital moment, which opposes the spin and is usually as large or larger. The real moments on plutonium, and their order, may be quite different, or they may vanish. With five 5f electrons plutonium's real moment is about 1 μB at most, and with six it is zero, so a larger spin here doesn't mean a larger real moment.", "Plutonium has no stable isotope, so this crystal is radioactive.", "Its two gaps alone don't show whether spin–orbit coupling has inverted the bands.", "r²SCAN+rVV10 can choose the wrong magnetic order, or give one to a crystal that really has none."], "caution": "Some of these results are doubtful; see the notes after them.", "structure": {"cell": {"a": 13.436, "b": 4.061, "c": 6.584, "beta": 98.17}, "sites": [["Pu", "4i", 0.3286, 0, 0.7989], ["Br", "2a", 0, 0, 0], ["Br", "4i", 0.1326, 0, 0.5261], ["F", "4i", 0.2479, 0, 0.1133]], "relaxed_in": "r²SCAN+rVV10", "before_relaxation": {"source": "a calculated one from the Alexandria database", "space_group": "C2/m", "cell": {"a": 13.472, "b": 4.028, "c": 6.93, "beta": 100.08}, "sites": [["Pu", "4i", 0.3223, 0, 0.8002], ["Br", "2a", 0, 0, 0], ["Br", "4i", 0.1331, 0, 0.505], ["F", "4i", 0.258, 0, 0.1185]]}}, "values": {"formation_energy_eV_per_atom": -2.754, "energy_above_hull_meV_per_atom": 32, "cohesive_energy_eV_per_atom": 4.7, "band_gap_eV": 0.14, "gap_is_direct": true, "least_direct_gap_eV": 0.14, "density_g_per_cm3": 7.15, "volume_Å3_per_atom": 25.4, "magnetic_order": "ferromagnetic", "kind_of_order_is_decided_in_this_method": false, "net_moment_μB_per_formula_unit": 11.0, "formation_energy_with_spin_orbit_eV_per_atom": -2.687, "band_gap_with_spin_orbit_eV": 0.09, "dimensions_of_bonding": 3, "is_polar": false, "nearest_neighbours_Å": {"Pu–F": 2.38, "Pu–Br": 2.97}, "neighbours": {"Pu": "3 F (2 at 2.38 and 1 at 2.47 Å) and 5 Br (1 at 2.97, 2 at 3.05 and 2 at 3.21 Å)", "Br1": "4 Pu at 3.21 Å", "Br2": "3 Pu (1 at 2.97 and 2 at 3.05 Å)", "F": "3 Pu (2 at 2.38 and 1 at 2.47 Å)"}, "lowest_mixture_of_other_formulas": [{"formula": "Pu2Br5", "space_group": "P2_1/m", "share_of_atoms": 0.5, "formation_energy_eV_per_atom": -1.935, "structure_is_by_analogy": true}, {"formula": "Pu2BrF4", "space_group": "R-3m", "share_of_atoms": 0.5, "formation_energy_eV_per_atom": -3.637, "structure_is_from": "Alexandria"}], "energy_above_that_mixture_meV_per_atom": 32}, "notes_on_the_results": {"notes": ["Through its 5 Br and 3 F, Pu shares faces with 2 Pu, edges with 5 Pu, and corners with 2 Pu.", "The magnetic order is undecided, since an order that lay near or below parallel spins in rougher runs has no final run on this structure.", "A distortion to a lower symmetry strains the crystal by up to 0.8% and shifts atoms by up to 0.06 Å, which is averaged out in the structure that is given. Before that averaging, Pu has 3 F (1 at 2.36, 1 at 2.40 and 1 at 2.47 Å).", "The band gap is direct, at the zone-boundary point k = (1, 0, 0). Both edges of the gap belong to the majority spin. The valence bands are as high at the zone-boundary point k = (0.5, 0.5, −0.5), to within 0.01 eV. r²SCAN puts the filled 5f levels of plutonium too high and the empty ones too low, so the real gap may be much wider than r²SCAN's, as it was by 1.5 to 2 eV in our tests of three dioxides. Here k is in the reciprocal axes of the conventional cell."]}, "run_times": {"relaxation_and_ground_state": ["The learned potential PET-OMat, first guess at the structure, which DFT may not use (7 atoms): 8 s on 4 vCPUs (AMD EPYC).", "r²SCAN+rVV10 single point, 6 runs (7 atoms, spin-polarised): from 1.8 min (60 k-points) to 7.3 min (120 k-points, light settings) on 4 vCPUs (Intel Xeon), summing to 18 min.", "r²SCAN+rVV10 single point, 17 runs (spin-polarised): from 52 s to 11 min (both of those: 14 atoms, 60 k-points, light settings) on 16 vCPUs, summing to 69 min.", "r²SCAN+rVV10 relaxation, 2 runs (spin-polarised, 8 steps): 3.7 min (7 atoms, 225 k-points) and 4.9 min (14 atoms, 4×4×4 k-mesh) on 16 vCPUs (Intel Xeon).", "r²SCAN+rVV10 single point with band energies, 3 runs (7 atoms, spin-polarised): from 54 s (72 k-points, bands at 16 k-points) to 1.9 min (240 k-points, bands at 51 k-points) on 16 vCPUs (Intel Xeon), summing to 4.5 min.", "r²SCAN+rVV10+SOC single point with band energies, 2 runs (7 atoms, 72 k-points): 2.7 min (bands at 16 k-points) and 11 min (with a search for the band edges over many further k-points) on 16 vCPUs (Intel Xeon).", "Together these used 27 vCPU-hours."]}}